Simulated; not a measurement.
{"material": "amorphous SiO₂/largely crystalline HfO₂ with an oxide layer of 75% Al and 25% Sc", "family": "dipole layers between amorphous silica and largely crystalline hafnia", "design": {"dopant": "Sc", "codopant": "Al", "share": 75}, "added_cations_1e14_per_cm2": {"Al": 5.44, "Sc": 1.81}, "method": "Learned potentials made this structure. NEP89 quenched the two films, and PET-MAD relaxed them, and then, with every mass set to 25 u, melted the middle of the stack at 5000 K, held it at 3200 K for 4.5 ps, cooled it to 1400 K in 9 ps and then to 100 K, and relaxed it. r²SCAN at 500 eV (PAW, Γ point, dipole correction) then relaxed it for up to 12 steps, towards 0.12 eV/Å. Atoms tagged 0 stayed where the potentials put them, and those tagged 2 moved as one body. The undoped stacks' and crystalline oxides' values were calculated beforehand in the DFT code, with the same PAW files. A threshold shift is the vacuum step of a blank, which is the same stack with a layer of HfO₂, less this stack's.", "check_against_measurements": "This method missed its check: for six elements, differences between mean shifts were 0.32 V off, where 0.25 was allowed and predicting no change gives 0.44. That supports a large change's direction, and not its size. The other quantities are unchecked. Measured with Al alone, in other stacks: +40 mV for each 10¹⁴/cm² (Suarez-Segovia et al., IEEE Electron Device Letters), and +0.12 V for 0.56 nm of its oxide (Zheng et al., IEEE Transactions on Electron Devices, 2022). Measured with Sc alone, in other stacks: −0.05 V for a whole film of its oxide, with fixed charge taken out (Adachi et al., ECS Transactions 11(4), 157, 2007).", "limits": "There is no silicon channel, gate metal or fixed charge, and the layer was put at the interface by hand. The potentials have no explicit long-range electrostatics. PET-MAD's energies favour large dipoles more than r²SCAN's do, so it probably exaggerates differences between layers. The slab's free faces can set its gap. The melt's height is fixed by an assumed volume for each oxide, which the added thickness mostly repeats.", "note": "This is one small glass. Its step scatters from glass to glass by 0.6 to 1.2 V, depending on the layer, so only the mean of many is a prediction. A state's shares are as the DFT code divides it among the atoms, and another division would give other shares.", "zero_of_the_shifts": "The blank only adds HfO₂ to HfO₂, which should shift nothing, yet its vacuum step lies 0.26 ± 0.05 V from that of the stack with no layer, for an unknown cause. So the zero of these shifts is unsure by about that much, and those from the blank were mostly more negative than the measured ones.", "threshold_shift_of_all_cells_V": {"mean": 0.098, "standard_error": 0.076, "cells": 128, "mean_from_the_stack_with_no_layer": 0.363}, "r2SCAN": {"vacuum_step_hafnia_less_silica_eV": 0.232, "slab_gap_eV": 2.585, "highest_filled_state_shares": {"O": 0.95, "Si": 0.0, "Hf": 0.03, "Al": 0.02, "Sc": 0.0}, "lowest_empty_state_shares": {"O": 0.56, "Si": 0.44, "Hf": 0.0, "Al": 0.0, "Sc": 0.0}, "threshold_shift_V": -1.757, "largest_force_left_eV_per_angstrom": 0.337, "dopants": {"Al": {"effective_coordination_number": 3.9, "oxygen_bond_angstrom": 1.778, "share_of_its_oxygens_on_Si": 0.35, "share_of_its_oxygens_on_Hf": 0.55}, "Sc": {"effective_coordination_number": 4.36, "oxygen_bond_angstrom": 2.018, "share_of_its_oxygens_on_Si": 0.56, "share_of_its_oxygens_on_Hf": 0.44}}, "Si_O_Si_bridges": 41, "oxygens_on_one_Si": 13, "O_O_bonds": 0}, "structure_from_the_learned_potentials": {"cell_angstrom": [10.5, 10.5, 28.0], "elements": "O Si Si O O O Si O O O O Si O Si Si O Si Si O O O Si Si O O O O O O O O O Si O O O Si Si O O O Si O O O O Si O Si O Si O O O O Si O O Si Si O O Si Si O O Si O Si O O O Hf O O Hf O O Hf O O O Hf Hf Hf O O Hf O O Hf O O Hf O O O Hf O O O O O O Hf Hf O O O O O O O O O O O Hf Hf O O O O O O Hf Hf O O Hf O O Hf Hf Hf O O O O Hf O Hf Hf Hf Al Al O O O Al O Al O O O Sc Al Sc O O O O O Al", "tags": "11011110011110101111101110110111100101000000001100000110011111001001000012212211222112212211122211111112211121121222122111212212221122222111122111111111111111111111", "positions_angstrom": [[1.416, 2.758, 9.727], [1.684, 8.031, 9.165], [0.545, 3.571, 8.601], [0.957, 3.456, 12.596], [10.414, 4.722, 9.547], [9.697, 4.607, 14.237], [4.292, 1.318, 11.684], [4.433, 6.752, 5.014], [5.133, 9.379, 5.51], [8.784, 10.452, 11.826], [4.777, 5.409, 9.177], [10.035, 6.15, 10.21], [9.095, 2.581, 12.355], [8.955, 9.348, 6.651], [5.672, 8.202, 11.329], [5.259, 4.156, 5.07], [2.388, 6.092, 15.392], [9.622, 1.259, 11.589], [0.746, 1.122, 11.692], [4.914, 1.213, 10.17], [7.326, 5.302, 12.494], [8.358, 6.497, 7.904], [2.84, 9.055, 11.723], [4.876, 4.614, 12.051], [3.144, 2.506, 11.716], [4.256, 7.725, 7.452], [8.632, 6.527, 9.473], [10.07, 6.06, 11.773], [6.817, 6.023, 7.828], [6.118, 6.759, 10.83], [2.361, 9.102, 10.143], [6.638, 8.733, 12.499], [5.714, 0.145, 9.272], [9.848, 2.943, 7.627], [9.446, 10.3, 7.865], [5.308, 1.706, 12.873], [4.066, 5.213, 5.448], [1.556, 2.514, 11.383], [5.896, 3.523, 7.48], [5.955, 1.586, 5.555], [10.474, 4.151, 5.338], [6.244, 3.152, 5.935], [1.408, 8.662, 7.688], [2.59, 8.597, 5.447], [10.284, 9.016, 5.725], [8.441, 7.936, 7.225], [6.198, 5.19, 11.346], [9.58, 1.595, 9.94], [6.064, 0.06, 6.169], [7.864, 3.404, 5.748], [1.165, 8.214, 6.155], [2.559, 4.74, 5.001], [1.379, 4.453, 7.504], [7.269, 0.702, 9.212], [3.444, 0.015, 12.007], [1.242, 4.994, 5.952], [0.971, 6.608, 5.984], [2.554, 6.669, 9.06], [10.098, 3.186, 13.524], [8.782, 0.727, 8.946], [5.718, 9.214, 9.991], [6.768, 4.315, 9.992], [9.262, 3.897, 6.412], [3.867, 6.323, 8.241], [4.124, 8.063, 11.818], [5.434, 0.229, 7.668], [4.122, 8.143, 5.853], [0.319, 7.502, 9.765], [6.134, 4.733, 8.542], [9.126, 5.378, 7.054], [7.634, 10.082, 6.012], [3.843, 5.244, 7.047], [3.84, 2.006, 17.198], [5.649, 7.655, 21.183], [5.647, 10.379, 20.989], [0.528, 2.301, 17.732], [9.148, 7.655, 21.181], [7.4, 5.169, 22.944], [0.53, 8.084, 16.879], [7.317, 1.048, 19.15], [9.151, 10.378, 20.99], [0.398, 2.728, 22.994], [9.148, 3.876, 22.571], [9.345, 4.943, 18.868], [5.87, 6.144, 15.258], [3.897, 5.17, 22.944], [9.146, 2.404, 21.181], [4.264, 8.96, 16.068], [3.897, 7.978, 22.996], [7.398, 2.727, 22.999], [9.169, 10.195, 18.728], [3.998, 8.876, 19.158], [2.413, 3.444, 17.63], [9.15, 9.125, 22.573], [0.399, 7.977, 22.996], [0.399, 10.42, 22.946], [9.345, 6.281, 17.238], [2.055, 5.107, 18.791], [7.519, 0.298, 14.403], [9.676, 3.811, 16.998], [5.347, 3.072, 18.111], [0.442, 6.283, 19.354], [0.393, 9.335, 15.416], [0.397, 5.17, 22.944], [2.149, 3.875, 22.571], [7.575, 7.501, 17.581], [7.276, 8.987, 18.929], [4.91, 0.135, 17.156], [7.398, 10.418, 22.946], [3.889, 1.033, 19.332], [4.389, 2.055, 15.303], [9.15, 5.129, 20.987], [9.246, 8.301, 13.505], [2.149, 10.378, 20.989], [5.649, 5.129, 20.988], [5.649, 2.404, 21.184], [7.463, 6.294, 19.311], [5.649, 3.876, 22.571], [7.398, 6.54, 21.47], [7.899, 6.19, 15.192], [5.559, 4.392, 14.775], [1.876, 6.111, 16.991], [2.149, 2.404, 21.181], [9.452, 0.977, 17.154], [3.898, 2.728, 22.997], [3.898, 1.289, 21.472], [5.805, 4.892, 18.904], [7.399, 7.977, 22.998], [2.147, 5.129, 20.988], [2.148, 9.125, 22.572], [0.438, 3.734, 19.191], [0.478, 9.106, 18.736], [0.397, 6.539, 21.47], [5.649, 9.126, 22.573], [0.397, 1.289, 21.471], [2.148, 7.656, 21.18], [3.898, 10.419, 22.947], [0.278, 1.087, 19.34], [7.646, 3.776, 18.841], [2.328, 10.013, 18.825], [3.838, 6.983, 15.329], [7.397, 1.29, 21.472], [3.898, 6.54, 21.47], [5.531, 10.055, 18.991], [5.644, 0.951, 14.508], [0.488, 8.433, 13.94], [7.203, 2.053, 16.26], [4.708, 9.953, 14.53], [2.456, 8.828, 17.074], [8.024, 9.565, 13.151], [2.064, 0.951, 17.345], [7.038, 2.37, 17.956], [9.974, 2.075, 14.704], [1.655, 8.694, 12.705], [1.054, 6.943, 14.867], [4.161, 3.674, 13.662], [9.157, 5.073, 15.877], [8.789, 6.265, 13.193], [3.943, 5.714, 19.23], [9.048, 8.801, 17.205], [6.154, 5.78, 17.176], [6.083, 8.164, 16.383], [2.707, 4.709, 14.683], [8.604, 1.27, 15.552]]}, "structure_after_r2SCAN": {"cell_angstrom": [10.5, 10.5, 28.0], "elements": "O Si Si O O O Si O O O O Si O Si Si O Si Si O O O Si Si O O O O O O O O O Si O O O Si Si O O O Si O O O O Si O Si O Si O O O O Si O O Si Si O O Si Si O O Si O Si O O O Hf O O Hf O O Hf O O O Hf Hf Hf O O Hf O O Hf O O Hf O O O Hf O O O O O O Hf Hf O O O O O O O O O O O Hf Hf O O O O O O Hf Hf O O Hf O O Hf Hf Hf O O O O Hf O Hf Hf Hf Al Al O O O Al O Al O O O Sc Al Sc O O O O O Al", "tags": "11011110011110101111101110110111100101000000001100000110011111001001000012212211222112212211122211111112211121121222122111212212221122222111122111111111111111111111", "positions_angstrom": [[1.595, 2.84, 9.603], [1.746, 8.049, 9.15], [0.545, 3.571, 8.601], [1.162, 3.643, 12.357], [10.395, 4.717, 9.506], [9.86, 4.74, 13.963], [4.518, 1.511, 11.488], [4.433, 6.752, 5.014], [5.133, 9.379, 5.51], [8.973, 10.602, 11.651], [4.778, 5.406, 9.176], [10.106, 6.174, 10.162], [9.286, 2.77, 12.074], [8.955, 9.348, 6.651], [6.034, 8.411, 11.187], [5.259, 4.156, 5.07], [2.742, 6.191, 15.085], [9.828, 1.39, 11.415], [0.948, 1.249, 11.578], [5.133, 1.495, 9.981], [7.17, 5.808, 12.647], [8.358, 6.497, 7.904], [3.131, 9.213, 11.517], [4.961, 4.825, 11.969], [3.36, 2.673, 11.578], [4.256, 7.725, 7.452], [8.718, 6.583, 9.439], [10.099, 5.996, 11.707], [6.817, 6.023, 7.828], [6.288, 6.944, 10.587], [2.587, 9.13, 9.964], [7.05, 8.71, 12.396], [5.999, 0.43, 9.17], [9.848, 2.943, 7.627], [9.446, 10.3, 7.865], [5.605, 1.82, 12.619], [4.066, 5.213, 5.448], [1.776, 2.627, 11.252], [5.896, 3.523, 7.48], [5.955, 1.586, 5.555], [10.474, 4.151, 5.338], [6.244, 3.152, 5.935], [1.408, 8.662, 7.688], [2.59, 8.597, 5.447], [10.284, 9.016, 5.725], [8.441, 7.936, 7.225], [6.256, 5.448, 11.296], [9.803, 1.696, 9.775], [6.064, 0.06, 6.169], [7.864, 3.404, 5.748], [1.165, 8.214, 6.155], [2.559, 4.74, 5.001], [1.379, 4.453, 7.504], [7.413, 1.235, 8.79], [3.629, 0.22, 11.701], [1.242, 4.994, 5.952], [0.971, 6.608, 5.984], [2.532, 6.636, 9.024], [10.3, 3.357, 13.244], [8.953, 1.112, 8.617], [6.237, 9.567, 9.987], [6.842, 4.455, 10.012], [9.262, 3.897, 6.412], [3.867, 6.323, 8.241], [4.481, 8.332, 11.633], [5.434, 0.229, 7.668], [4.122, 8.143, 5.853], [0.412, 7.548, 9.843], [6.134, 4.733, 8.542], [9.126, 5.378, 7.054], [7.634, 10.082, 6.012], [3.843, 5.244, 7.047], [4.311, 2.109, 16.962], [6.158, 7.75, 20.835], [6.157, 10.473, 20.641], [1.008, 2.406, 17.429], [9.657, 7.749, 20.833], [7.909, 5.263, 22.596], [0.991, 8.156, 16.641], [7.807, 1.163, 18.837], [9.66, 10.472, 20.642], [0.907, 2.822, 22.646], [9.657, 3.97, 22.223], [9.844, 5.056, 18.555], [6.22, 6.233, 14.8], [4.406, 5.264, 22.596], [9.656, 2.498, 20.833], [4.683, 9.04, 15.731], [4.407, 8.072, 22.648], [7.907, 2.822, 22.652], [9.621, 10.281, 18.379], [4.488, 8.987, 18.831], [2.903, 3.554, 17.321], [9.659, 9.219, 22.225], [0.908, 8.071, 22.648], [0.908, 10.514, 22.599], [9.844, 6.392, 16.935], [2.557, 5.214, 18.473], [7.801, 0.435, 14.216], [10.168, 3.918, 16.688], [5.809, 3.201, 17.856], [0.949, 6.397, 19.009], [0.895, 9.456, 15.202], [0.906, 5.264, 22.596], [2.658, 3.969, 22.223], [8.007, 7.573, 17.147], [7.711, 9.094, 18.49], [5.387, 0.211, 16.779], [7.907, 10.512, 22.598], [4.382, 1.137, 18.97], [4.731, 2.105, 15.021], [9.659, 5.223, 20.639], [9.61, 8.488, 13.343], [2.658, 10.472, 20.641], [6.158, 5.224, 20.64], [6.158, 2.498, 20.836], [7.954, 6.431, 18.935], [6.158, 3.97, 22.223], [7.907, 6.634, 21.123], [8.299, 6.361, 15.057], [5.758, 4.462, 14.689], [2.314, 6.236, 16.689], [2.658, 2.498, 20.834], [9.897, 1.089, 16.836], [4.408, 2.822, 22.649], [4.407, 1.383, 21.124], [6.286, 5.062, 18.537], [7.908, 8.071, 22.65], [2.657, 5.223, 20.64], [2.658, 9.219, 22.224], [0.931, 3.838, 18.88], [0.937, 9.212, 18.433], [0.907, 6.634, 21.122], [6.158, 9.22, 22.225], [0.906, 1.383, 21.123], [2.657, 7.75, 20.832], [4.407, 10.513, 22.6], [0.772, 1.179, 19.002], [8.13, 3.926, 18.542], [2.791, 10.107, 18.5], [4.195, 7.047, 14.935], [7.907, 1.384, 21.125], [4.407, 6.634, 21.122], [6.009, 10.152, 18.64], [5.932, 1.004, 14.226], [0.861, 8.556, 13.753], [7.649, 2.302, 16.02], [5.001, 10.02, 14.147], [2.929, 8.893, 16.801], [8.346, 9.705, 13.013], [2.538, 1.053, 17.036], [7.499, 2.524, 17.714], [10.257, 2.186, 14.355], [1.972, 8.794, 12.486], [1.395, 7.021, 14.574], [4.386, 3.725, 13.571], [9.575, 5.183, 15.632], [8.935, 6.556, 13.094], [4.425, 5.864, 18.909], [9.516, 8.884, 16.871], [6.536, 5.939, 16.815], [6.506, 8.247, 15.903], [2.916, 4.755, 14.438], [8.959, 1.437, 15.314]]}, "run_times": ["melt and quench of 2 cells with the learned potential PET-MAD, 64 runs (164 atoms): 2,439 to 7,395 s each on 4 vCPUs (AMD EPYC, Intel Xeon).", "r²SCAN relaxation, 128 runs (164 atoms): 96 to 941 s each on 16 vCPUs (AMD EPYC, Intel Xeon).", "HSE06 single point, 4 runs (164 atoms): 360 to 808 s each on 16 vCPUs (AMD EPYC, Intel Xeon)."]}